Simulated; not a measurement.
{"formula": "PtAuZn2", "space_group": "Pmm2", "property": "relaxed structure and formation energy", "method": {"name": "r²SCAN", "program": "our DFT code", "known_error": "On alloys and other crystals with few anions or none in our tests, it missed measured formation enthalpies by 0.05 eV per atom and volumes by 1.5% on average. Its competing phases and elements may have used any of our builds. Put on one zero, their energies agreed within 0.13 meV per atom in nine of ten, but about one magnetic run in fifty ended in another state."}, "notes": ["A learned potential took the relaxation's first steps, and DFT finished it. No distortion of lower symmetry was looked for, except any that an order of spins or orbitals brings, so the crystal may be unstable against one.", "The values with spin–orbit coupling rest on a further run, with no atom moved. All the others leave it out. In our tests on six compounds, our DFT code and VASP differed by 0.01 eV per atom on average in the coupling's effect on the formation energy.", "The hull is built from a list of measured and predicted phases of these elements, in the same method. Most of those were relaxed by a learned potential and then loosely by DFT, which in a few left the potential's cell as it was.", "In our tests the cohesive energies of 22 transition metals missed by 0.4 eV per atom on average, and a compound carries its elements' errors in proportion.", "The states at the Fermi level are averaged over about 0.1 eV.", "A label such as Zn1 counts that element's sites, in the structure's order.", "The formation energy is relative to fcc Pt, fcc Au and hcp Zn."], "values": {"formation_energy_eV_per_atom": -0.402, "energy_above_hull_meV_per_atom": 30, "cohesive_energy_eV_per_atom": 3.41, "band_gap_eV": 0.0, "states_at_fermi_level_per_eV_per_atom": 0.25, "unenhanced_sommerfeld_coefficient_mJ_per_K2_per_mol_of_atoms": 0.6, "density_g_per_cm3": 14.61, "volume_Å3_per_atom": 14.86, "magnetic_order": "none", "formation_energy_with_spin_orbit_eV_per_atom": -0.389, "band_gap_with_spin_orbit_eV": 0.0, "states_at_fermi_level_with_spin_orbit_per_eV_per_atom": 0.26, "dimensions_of_bonding": 3, "is_polar": true, "nearest_neighbours_Å": {"Pt–Zn": 2.68, "Au–Zn": 2.7}, "neighbours": {"Pt": "8 Zn (2 at 2.68, 4 at 2.70 and 2 at 2.73 Å), 2 Pt at 2.85 Å and 2 Au at 3.00 Å [anticuboctahedron]", "Au": "8 Zn (4 at 2.70 and 4 at 2.71 Å), 2 Au at 2.85 Å and 2 Pt at 3.00 Å [anticuboctahedron]", "Zn1": "4 Pt (2 at 2.68 and 2 at 2.73 Å), 4 Au at 2.70 Å and 4 Zn (2 at 2.85 and 2 at 2.98 Å) [anticuboctahedron]", "Zn2": "4 Pt at 2.70 Å, 4 Au at 2.71 Å and 4 Zn (2 at 2.85 and 2 at 2.98 Å) [anticuboctahedron]"}, "lowest_mixture_of_other_formulas": [{"formula": "AuZn", "space_group": "P2_13", "share_of_atoms": 0.5, "formation_energy_eV_per_atom": -0.232, "structure_is_by_analogy": true}, {"formula": "PtZn", "space_group": "P4/mmm", "share_of_atoms": 0.5, "formation_energy_eV_per_atom": -0.632, "structure_is_from": "the Materials Project"}], "energy_above_that_mixture_meV_per_atom": 30}, "structure": {"cell": {"a": 2.848, "b": 4.531, "c": 4.607}, "sites": [["Pt", "1a", 0, 0, 0], ["Au", "1b", 0, 0.5, 0.4266], ["Zn", "1c", 0.5, 0, 0.5063], ["Zn", "1d", 0.5, 0.5, 0.9267]], "relaxed_in": "r²SCAN", "before_relaxation": {"source": "a calculated one from the Alexandria database", "space_group": "Pmm2", "cell": {"a": 2.876, "b": 4.575, "c": 4.671}, "sites": [["Pt", "1a", 0, 0, 0], ["Au", "1b", 0, 0.5, 0.4258], ["Zn", "1c", 0.5, 0, 0.5066], ["Zn", "1d", 0.5, 0.5, 0.9269]]}}, "notes_on_the_results": {"notes": ["Another structure of this formula, one from Alexandria in space group P4/mmm, lies 14 meV per atom below the crystal. That structure has a formation energy of −0.417 eV per atom and 14.9 Å³ per atom, and is listed with 4 atoms in its primitive cell. On its own mesh of k-points, that structure's gap is zero in r²SCAN.", "The AuZn in the mixture lies 10 meV per atom below a measured form, which is in space group Pm-3m (COD 1510322).", "No lower state came from starting with parallel spins."]}, "run_times": {"relaxation_and_ground_state": ["The learned potential PET-MAD, first guess at the structure, which DFT may not use (4 atoms): 10 s on 4 vCPUs (Intel Xeon).", "Our DFT code, r²SCAN single point, 4 runs (4 atoms): from 10 s (144 k-points, spin-polarised) to 17 s (540 k-points, spin-polarised, light settings) on 4 vCPUs (Intel Xeon), summing to 54 s.", "Our DFT code, r²SCAN relaxation (4 atoms, 616 k-points, 6 steps): 25 s on 4 vCPUs (Intel Xeon).", "Our DFT code, r²SCAN relaxation (4 atoms, 3,564 k-points, 6 steps): 42 s on 16 vCPUs (Intel Xeon).", "Our DFT code, r²SCAN single point with band energies (4 atoms, 720 k-points, bands at 524 k-points): 24 s on 4 vCPUs (Intel Xeon).", "Our DFT code, r²SCAN single point with density of states (4 atoms, 2,662 k-points): 47 s on 4 vCPUs (Intel Xeon).", "Our DFT code, r²SCAN+SOC single point with density of states (4 atoms, 2,662 k-points): 1.7 min on 16 vCPUs (Intel Xeon).", "Together these used 49 vCPU-minutes."]}}